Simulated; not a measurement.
{"formula": "V4CNS2", "space_group": "P-3m1", "property": "Bader charges", "method": {"name": "r²SCAN, with Bader's analysis of the density", "program": "our DFT code", "known_error": "In our tests on over 100 crystals, our DFT code's and VASP's mean charges of an element differed by 0.01 e in the median, and by about 0.3 e at most, in perchlorates, where our DFT code's match a calculation with all the electrons."}, "notes": ["A Bader charge is not an oxidation state: in a salt it's usually smaller, and in an alloy it also counts how the atoms share the space.", "Our own script averages the atoms' charges, and gives any maximum of the density on a bond between two like atoms of a non-metal or metalloid to those atoms.", "Electrons between the atoms, as in an electride, count as an atom's unless the density has a maximum there.", "The remaining notes are on the crystal's structure and ground state.", "r²SCAN can give a metal moments that are too large, or that the real one lacks, and can choose the wrong order."], "structure": {"cell": {"a": 3.154, "c": 10.682}, "sites": [["V", "2d", "1/3", "2/3", 0.0911], ["V", "2d", "1/3", "2/3", 0.408], ["C", "1a", 0, 0, 0], ["N", "1b", 0, 0, 0.5], ["S", "2d", "1/3", "2/3", 0.753]], "relaxed_in": "r²SCAN", "starting_structure": "a calculated one from the Open Quantum Materials Database"}, "values": {"mean_charges_e": {"V": 1.45, "C": -1.76, "N": -1.73, "S": -1.15}, "mean_basin_volumes_Å3": {"V": 8.6, "C": 11.2, "N": 10.7, "S": 18.0}}, "ground_state": {"method": "r²SCAN", "program": "our DFT code", "energy_above_hull_meV_per_atom": 158, "magnetic_order": "antiferromagnetic"}, "run_times": {"this_property": ["Our DFT code, r²SCAN single point with Bader charges (16 atoms, 576 k-points, spin-polarised): 37 s on 16 vCPUs (Intel Xeon)."]}}